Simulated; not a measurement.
{"material": "amorphous La₀.₅Si₀.₅O₁.₅N₀.₁₇ on monolayer MoTe₂", "family": "amorphous insulators on monolayer channels", "design": {"channel": "MoTe2", "host": "Si", "guest": "La", "share": 0.5, "nitrogen": 0.1}, "what": "one periodic stack of amorphous La₀.₅Si₀.₅O₁.₅N₀.₁₇ and monolayer MoTe₂, with two interfaces", "formula": "La27Mo12H8N9O85Si27Te24", "method": "A stack is periodic, with one perfect trigonal prismatic sheet of 12 formula units between the two faces of a film of the insulator. The film was melted and quenched alone by the learned potential PET-MAD, with every mass set to 25 u, and four hydrogens on each face, which extra anions balance (two H₂O in an oxide). Restraints kept it within 21 Å, the anions apart, and each hydrogen on an anion near its face. That potential, with D3's dispersion, laid the sheet on the film and set the stack's height. Then r²SCAN+rVV10 relaxed its atoms for up to about eight steps at Γ, and r²SCAN at one other k-point lined up the sheet and the film's middle by the potentials at their atoms. The insulator's edges are medians over 6 cells of the glass alone, which PET-MAD quenched and r²SCAN relaxed. They are from PBE0 with 1/ε∞ of exact exchange, in one snapshot of PET-MAD's zero-point and 300 K vibrations. The sheet is cut from the 2H crystal, as r²SCAN+rVV10 relaxes that. Its edges are the free sheet's in HSE06, each moved as spin–orbit coupling moves r²SCAN's. The code is our DFT code, but for the crystal, the spin–orbit shifts and the glass's ε∞, which are VASP's.", "check_against_measurements": {"summary": "This method failed its check, against 20 barriers for holes by photoemission on MoS₂ and WS₂ of one or more layers. A change of insulator was 1.31 eV off (root mean square), where 0.5 was allowed and predicting no change gives 1.28. The values were 1.0 eV off, and the worst, one each of TiO₂ and ZnO, 2.5 eV. Three changes of channel on silica were 0.95 eV off, against 0.57. Six conduction edges by internal photoemission were from 0.4 eV too low to 1.4 eV too high. These figures are from before hydrogen was tethered to the anions in the melt. The channel's gap, which the barrier for electrons subtracts, is unchecked, as are the density, the permittivity and the bonds.", "properties": {}}, "caveats": ["The barriers rest on the dipoles of the film's faces, which the potential and the assumed amount of hydrogen set, and the standard errors leave that out. The potential feels no long-range field, and nothing keeps a film unpolarised. So a stack's barriers are for the film's middle, between faces whose own can differ by 2 eV. An insulator that is grown on a sheet may meet it quite differently, and its screening of the sheet's gap isn't included.", "A stack has a gap if r²SCAN gives it over 0.3 eV at its one k-point. The others are averaged in, and the mean is unsound if they are the majority.", "By our own rule, a cell is partly crystallised if its cations' strongest Bragg peak is over half a perfect crystal's. Glassy ones have 0.15 to 0.4 of it, and some lie between.", "The hybrid's gaps of these glasses can miss those of real films by about 2 eV either way. Silica's is 9.9 eV against a measured 8.9 (Afanas'ev and Stesmans, 2000).", "The quick quench leaves defects in some films, such as molecules of water, or silicon with under four anions."], "against_photoemission": "This very pair wasn't compared. In the check's SiO₂ on multilayer MoTe₂, the insulator's conduction edge over the channel's valence edge is 0.28 eV below one group's measured value. Nitrogen moves the valence edge, and this design may miss by another amount.", "this_stack": {"electron_barrier_ev": 2.594, "hole_barrier_ev": 1.759, "r2scan_gap_at_one_k_point_ev": 1.517}, "mean_of_all_stacks": {"electron_barrier_ev": 2.622, "hole_barrier_ev": 1.726, "percent_with_a_gap": 100.0}, "partly_crystallised": false, "strongest_bragg_peak_of_the_cations": 0.143, "closest_pair_across_without_hydrogen": {"atoms": "Te–O", "angstrom": 3.06}, "hydrogens_on_no_anion": 0, "oxygens_with_two_or_more_hydrogens": 0, "silicons_with_under_four_anions": 0, "quench_ps": 15.0, "structure_from_learned_potential": {"lattice_angstrom": [[12.271, 0.0, 0.0], [-6.135, 10.627, 0.0], [0.0, 0.0, 26.25]], "sites_fractional": [["Mo", 0.1637, 0.647, 0.0598], ["Te", 0.8298, 0.3127, 0.9912], ["Te", 0.8301, 0.3149, 0.1284], ["Mo", 0.3292, 0.9791, 0.0578], ["Te", 0.9981, 0.6442, 0.991], ["Te", 0.9962, 0.6489, 0.1269], ["Mo", 0.1622, 0.1455, 0.0585], ["Te", 0.8277, 0.8133, 0.9898], ["Te", 0.8282, 0.8093, 0.1234], ["Mo", 0.328, 0.4791, 0.0591], ["Te", 0.9963, 0.148, 0.9905], ["Te", 0.9967, 0.1452, 0.128], ["Mo", 0.4956, 0.8134, 0.0586], ["Te", 0.1608, 0.4789, 0.9915], ["Te", 0.1624, 0.4801, 0.1283], ["Mo", 0.4962, 0.3137, 0.0592], ["Te", 0.1637, 0.9807, 0.9888], ["Te", 0.1616, 0.9769, 0.1254], ["Mo", 0.6594, 0.6433, 0.0573], ["Te", 0.3296, 0.3129, 0.9908], ["Te", 0.3275, 0.3115, 0.1271], ["Mo", 0.8299, 0.9814, 0.0585], ["Te", 0.4933, 0.6451, 0.9896], ["Te", 0.495, 0.646, 0.126], ["Mo", 0.6638, 0.1472, 0.0599], ["Te", 0.3286, 0.8115, 0.9898], ["Te", 0.3301, 0.8148, 0.1275], ["Mo", 0.8292, 0.4802, 0.0592], ["Te", 0.4982, 0.148, 0.9906], ["Te", 0.494, 0.1453, 0.1268], ["Mo", 0.9973, 0.8125, 0.0567], ["Te", 0.6618, 0.4777, 0.9897], ["Te", 0.6618, 0.4808, 0.1274], ["Mo", 0.9957, 0.3128, 0.0601], ["Te", 0.6629, 0.9815, 0.9908], ["Te", 0.6633, 0.9787, 0.1274], ["Si", 0.1193, 0.12, 0.3657], ["Si", 0.8155, 0.8362, 0.5813], ["Si", 0.844, 0.5465, 0.8569], ["La", 0.5955, 0.5023, 0.5627], ["O", 0.6037, 0.9068, 0.6832], ["O", 0.6199, 0.1343, 0.4527], ["O", 0.4203, 0.4338, 0.6211], ["O", 0.0385, 0.0211, 0.3204], ["La", 0.815, 0.0506, 0.3534], ["O", 0.0503, 0.6001, 0.4286], ["La", 0.7367, 0.6767, 0.7589], ["Si", 0.5466, 0.9277, 0.807], ["O", 0.0073, 0.2725, 0.7408], ["N", 0.5875, 0.2629, 0.5708], ["Si", 0.042, 0.9641, 0.2642], ["O", 0.9328, 0.011, 0.7194], ["Si", 0.9705, 0.5547, 0.3764], ["O", 0.0879, 0.3728, 0.8721], ["O", 0.2951, 0.682, 0.4968], ["O", 0.3416, 0.731, 0.3847], ["O", 0.5315, 0.799, 0.7744], ["O", 0.4851, 0.1908, 0.3264], ["Si", 0.0402, 0.7533, 0.7846], ["La", 0.4819, 0.9008, 0.4382], ["O", 0.1608, 0.5492, 0.5714], ["La", 0.2062, 0.8138, 0.6685], ["Si", 0.4392, 0.9239, 0.5801], ["La", 0.9826, 0.1321, 0.4895], ["Si", 0.2175, 0.6936, 0.5471], ["O", 0.1484, 0.9361, 0.6242], ["O", 0.7972, 0.3213, 0.6824], ["O", 0.9344, 0.7811, 0.4779], ["N", 0.3163, 0.5917, 0.8635], ["O", 0.2502, 0.1167, 0.3698], ["O", 0.1113, 0.7263, 0.5313], ["O", 0.5953, 0.6579, 0.3969], ["Si", 0.2569, 0.1112, 0.7526], ["La", 0.4928, 0.4586, 0.4215], ["Si", 0.2996, 0.9461, 0.8175], ["O", 0.9437, 0.4365, 0.5281], ["O", 0.4405, 0.3576, 0.5071], ["O", 0.863, 0.2785, 0.8336], ["Si", 0.9496, 0.6857, 0.2864], ["O", 0.5317, 0.7607, 0.4837], ["O", 0.3082, 0.3599, 0.8696], ["O", 0.1136, 0.3663, 0.5001], ["O", 0.1486, 0.8382, 0.828], ["La", 0.8931, 0.5831, 0.4877], ["O", 0.053, 0.834, 0.2718], ["O", 0.7535, 0.1061, 0.6366], ["La", 0.5057, 0.7249, 0.3338], ["O", 0.9079, 0.945, 0.5418], ["O", 0.035, 0.486, 0.3458], ["O", 0.3241, 0.9814, 0.2696], ["O", 0.358, 0.7481, 0.2773], ["O", 0.3359, 0.496, 0.3488], ["O", 0.0124, 0.0741, 0.4092], ["O", 0.4738, 0.2486, 0.4166], ["O", 0.8171, 0.2293, 0.3079], ["La", 0.733, 0.7726, 0.4612], ["O", 0.1199, 0.7144, 0.7465], ["La", 0.8458, 0.103, 0.8047], ["N", 0.3357, 0.1578, 0.5921], ["N", 0.6283, 0.705, 0.2471], ["O", 0.1154, 0.1352, 0.6126], ["O", 0.0195, 0.3151, 0.5922], ["O", 0.3345, 0.067, 0.8561], ["O", 0.6021, 0.9499, 0.3624], ["Si", 0.2386, 0.4354, 0.8535], ["La", 0.0908, 0.9159, 0.5298], ["La", 0.2581, 0.8381, 0.3243], ["O", 0.8085, 0.1756, 0.52], ["O", 0.8952, 0.7779, 0.609], ["N", 0.651, 0.0579, 0.7766], ["O", 0.457, 0.0318, 0.6249], ["La", 0.6228, 0.1384, 0.7037], ["O", 0.4053, 0.5805, 0.5563], ["La", 0.3654, 0.1685, 0.2487], ["O", 0.934, 0.4926, 0.8809], ["O", 0.151, 0.5103, 0.708], ["O", 0.1246, 0.0703, 0.7817], ["O", 0.5176, 0.6563, 0.6949], ["O", 0.7476, 0.9987, 0.4526], ["Si", 0.1505, 0.389, 0.7353], ["O", 0.3428, 0.3265, 0.2863], ["Si", 0.8667, 0.6397, 0.633], ["La", 0.791, 0.3066, 0.5886], ["O", 0.7465, 0.8414, 0.3282], ["O", 0.3694, 0.0008, 0.3958], ["Si", 0.9832, 0.9589, 0.7643], ["O", 0.241, 0.1212, 0.6917], ["O", 0.1646, 0.124, 0.5029], ["O", 0.8433, 0.2191, 0.4173], ["O", 0.3695, 0.2427, 0.7721], ["O", 0.2333, 0.4334, 0.7882], ["N", 0.8894, 0.9122, 0.2446], ["O", 0.8482, 0.6532, 0.8973], ["N", 0.9, 0.6276, 0.8], ["La", 0.4533, 0.1708, 0.4997], ["O", 0.4215, 0.9664, 0.5242], ["Si", 0.9838, 0.4092, 0.8487], ["Si", 0.774, 0.7863, 0.2778], ["O", 0.1607, 0.3932, 0.2738], ["O", 0.6768, 0.555, 0.4773], ["La", 0.4458, 0.3901, 0.7025], ["La", 0.6958, 0.2567, 0.3673], ["La", 0.3246, 0.5691, 0.6385], ["La", 0.2685, 0.3118, 0.5525], ["Si", 0.0563, 0.4136, 0.545], ["La", 0.9828, 0.3969, 0.2662], ["N", 0.3963, 0.8897, 0.8179], ["N", 0.3142, 0.7814, 0.5953], ["Si", 0.4753, 0.1838, 0.6146], ["Si", 0.2099, 0.0866, 0.6307], ["O", 0.5097, 0.2408, 0.6725], ["O", 0.1525, 0.0686, 0.2316], ["O", 0.806, 0.5384, 0.5863], ["O", 0.9539, 0.5759, 0.2558], ["Si", 0.5078, 0.7764, 0.713], ["Si", 0.674, 0.9559, 0.6282], ["O", 0.6987, 0.4395, 0.853], ["La", 0.9759, 0.1658, 0.6598], ["O", 0.5637, 0.5005, 0.7765], ["Si", 0.2547, 0.3738, 0.3112], ["O", 0.004, 0.8405, 0.7471], ["O", 0.3602, 0.5238, 0.4606], ["Si", 0.3931, 0.1365, 0.3757], ["O", 0.5698, 0.9163, 0.5841], ["O", 0.8134, 0.6788, 0.2875], ["Si", 0.4059, 0.6378, 0.5015], ["O", 0.6962, 0.7265, 0.5534], ["O", 0.7738, 0.9074, 0.6232], ["La", 0.1994, 0.5261, 0.4111], ["O", 0.3664, 0.7495, 0.7014], ["O", 0.9995, 0.6835, 0.3449], ["La", 0.4856, 0.3584, 0.8439], ["La", 0.943, 0.4907, 0.7252], ["O", 0.8744, 0.9045, 0.8067], ["O", 0.9957, 0.6468, 0.6532], ["O", 0.7697, 0.6032, 0.6814], ["La", 0.2692, 0.6642, 0.7893], ["O", 0.6306, 0.9296, 0.8578], ["Si", 0.7508, 0.1341, 0.4639], ["O", 0.0517, 0.4991, 0.8003], ["O", 0.2289, 0.3578, 0.6934], ["O", 0.2964, 0.0016, 0.7595], ["O", 0.8222, 0.4691, 0.3892], ["O", 0.156, 0.2649, 0.3539], ["H", 0.6082, 0.6213, 0.2316], ["H", 0.6104, 0.7528, 0.2199], ["H", 0.3663, 0.77, 0.2417], ["H", 0.877, 0.9136, 0.2065], ["H", 0.3356, 0.6249, 0.8996], ["H", 0.9128, 0.7384, 0.8906], ["H", 0.5963, 0.8572, 0.8798], ["H", 0.2821, 0.045, 0.8861]]}, "structure_after_r2scan": {"lattice_angstrom": [[12.271, 0.0, 0.0], [-6.135, 10.627, 0.0], [0.0, 0.0, 26.25]], "sites_fractional": [["Mo", 0.2126, 0.6446, 0.0606], ["Te", 0.8811, 0.3131, 0.9939], ["Te", 0.8831, 0.3143, 0.1286], ["Mo", 0.3832, 0.9821, 0.0598], ["Te", 0.0483, 0.6466, 0.9914], ["Te", 0.05, 0.6469, 0.1306], ["Mo", 0.2107, 0.1425, 0.0607], ["Te", 0.8818, 0.8166, 0.9946], ["Te", 0.8815, 0.8121, 0.1291], ["Mo", 0.3815, 0.482, 0.0602], ["Te", 0.0471, 0.1462, 0.9917], ["Te", 0.0502, 0.1488, 0.1309], ["Mo", 0.5501, 0.8126, 0.0606], ["Te", 0.2146, 0.4794, 0.992], ["Te", 0.2157, 0.4808, 0.1298], ["Mo", 0.5512, 0.3114, 0.0615], ["Te", 0.2134, 0.9779, 0.9918], ["Te", 0.2164, 0.9784, 0.1288], ["Mo", 0.7125, 0.6445, 0.0609], ["Te", 0.3827, 0.3115, 0.9933], ["Te", 0.3804, 0.3124, 0.1272], ["Mo", 0.8828, 0.9843, 0.0625], ["Te", 0.5488, 0.6461, 0.9911], ["Te", 0.5467, 0.6453, 0.1288], ["Mo", 0.7114, 0.1442, 0.0621], ["Te", 0.3818, 0.8125, 0.9922], ["Te", 0.3813, 0.8132, 0.128], ["Mo", 0.8832, 0.4838, 0.0614], ["Te", 0.5502, 0.1472, 0.9914], ["Te", 0.5455, 0.1446, 0.1307], ["Mo", 0.05, 0.8115, 0.0611], ["Te", 0.7146, 0.4789, 0.993], ["Te", 0.7153, 0.4803, 0.1303], ["Mo", 0.0514, 0.3132, 0.0609], ["Te", 0.7167, 0.9817, 0.993], ["Te", 0.7134, 0.9786, 0.1306], ["Si", 0.118, 0.1175, 0.3626], ["Si", 0.8041, 0.8357, 0.5768], ["Si", 0.8342, 0.5471, 0.8581], ["La", 0.5832, 0.5105, 0.5588], ["O", 0.5927, 0.9074, 0.6811], ["O", 0.6073, 0.1244, 0.4539], ["O", 0.4087, 0.4371, 0.6192], ["O", 0.091, 0.9984, 0.3255], ["La", 0.8015, 0.0521, 0.3556], ["O", 0.0395, 0.6095, 0.4261], ["La", 0.723, 0.6756, 0.7555], ["Si", 0.5304, 0.9304, 0.8063], ["O", 0.9965, 0.2743, 0.7398], ["N", 0.5725, 0.2526, 0.5703], ["Si", 0.0469, 0.959, 0.2658], ["O", 0.913, 0.0074, 0.7207], ["Si", 0.9586, 0.5588, 0.3744], ["O", 0.0874, 0.3864, 0.8761], ["O", 0.287, 0.6857, 0.4961], ["O", 0.3184, 0.727, 0.3847], ["O", 0.5201, 0.8044, 0.7733], ["O", 0.4714, 0.201, 0.3255], ["Si", 0.025, 0.7517, 0.7848], ["La", 0.4618, 0.898, 0.4381], ["O", 0.1508, 0.5441, 0.5686], ["La", 0.1905, 0.8145, 0.668], ["Si", 0.4208, 0.9197, 0.5803], ["La", 0.9733, 0.1242, 0.4867], ["Si", 0.2046, 0.6899, 0.5464], ["O", 0.1326, 0.9342, 0.6213], ["O", 0.7883, 0.3208, 0.6818], ["O", 0.9201, 0.7785, 0.4747], ["N", 0.3201, 0.5968, 0.8607], ["O", 0.2648, 0.1716, 0.3816], ["O", 0.0967, 0.7199, 0.5302], ["O", 0.5667, 0.6342, 0.3892], ["Si", 0.2408, 0.1088, 0.7512], ["La", 0.4645, 0.4428, 0.4192], ["Si", 0.2823, 0.9446, 0.8169], ["O", 0.931, 0.4333, 0.5258], ["O", 0.4253, 0.3553, 0.506], ["O", 0.8606, 0.2739, 0.8387], ["Si", 0.9317, 0.6774, 0.2813], ["O", 0.5196, 0.7569, 0.4753], ["O", 0.2981, 0.3594, 0.872], ["O", 0.0974, 0.3572, 0.4996], ["O", 0.1312, 0.8387, 0.8285], ["La", 0.8772, 0.5806, 0.4863], ["O", 0.0367, 0.8182, 0.2597], ["O", 0.7427, 0.1049, 0.6343], ["La", 0.4752, 0.7134, 0.3352], ["O", 0.9055, 0.9486, 0.5414], ["O", 0.0146, 0.48, 0.3457], ["O", 0.3119, 0.9853, 0.2704], ["O", 0.337, 0.7471, 0.277], ["O", 0.2933, 0.4698, 0.3505], ["O", 0.005, 0.0734, 0.4031], ["O", 0.4899, 0.2538, 0.4175], ["O", 0.7947, 0.2231, 0.3096], ["La", 0.7192, 0.7639, 0.4489], ["O", 0.1068, 0.715, 0.7468], ["La", 0.8288, 0.0978, 0.8044], ["N", 0.3231, 0.1596, 0.5924], ["N", 0.6348, 0.7464, 0.258], ["O", 0.1018, 0.1363, 0.6112], ["O", 0.0055, 0.3153, 0.5931], ["O", 0.3193, 0.0656, 0.856], ["O", 0.5828, 0.929, 0.3632], ["Si", 0.2337, 0.4391, 0.8542], ["La", 0.0798, 0.9101, 0.5272], ["La", 0.2398, 0.84, 0.3249], ["O", 0.8003, 0.17, 0.5203], ["O", 0.878, 0.7726, 0.6062], ["N", 0.6349, 0.0626, 0.7768], ["O", 0.4368, 0.0253, 0.6257], ["La", 0.6108, 0.1362, 0.7015], ["O", 0.4039, 0.5899, 0.5545], ["La", 0.3555, 0.1725, 0.2478], ["O", 0.9216, 0.4899, 0.8817], ["O", 0.1441, 0.5135, 0.7095], ["O", 0.11, 0.0698, 0.7814], ["O", 0.5079, 0.6585, 0.6952], ["O", 0.7452, 0.9992, 0.4502], ["Si", 0.1411, 0.389, 0.7353], ["O", 0.3284, 0.3332, 0.2792], ["Si", 0.8507, 0.6358, 0.6309], ["La", 0.7777, 0.305, 0.5877], ["O", 0.7638, 0.8411, 0.3481], ["O", 0.3492, 0.0078, 0.3943], ["Si", 0.9678, 0.9576, 0.7649], ["O", 0.2215, 0.1155, 0.6905], ["O", 0.1593, 0.1202, 0.501], ["O", 0.8314, 0.2208, 0.4179], ["O", 0.3541, 0.2403, 0.7702], ["O", 0.2213, 0.43, 0.7891], ["N", 0.894, 0.9341, 0.2621], ["O", 0.8517, 0.6565, 0.9003], ["N", 0.8854, 0.6252, 0.8001], ["La", 0.4358, 0.1676, 0.5006], ["O", 0.3982, 0.961, 0.5246], ["Si", 0.977, 0.4102, 0.8508], ["Si", 0.7765, 0.8, 0.2917], ["O", 0.1472, 0.4011, 0.2661], ["O", 0.6597, 0.5506, 0.4728], ["La", 0.4339, 0.3883, 0.6999], ["La", 0.6847, 0.2647, 0.3708], ["La", 0.3145, 0.5719, 0.6371], ["La", 0.2547, 0.3096, 0.5523], ["Si", 0.0414, 0.4079, 0.544], ["La", 0.959, 0.387, 0.2659], ["N", 0.3791, 0.8884, 0.8171], ["N", 0.298, 0.7757, 0.5956], ["Si", 0.4601, 0.1791, 0.6145], ["Si", 0.1943, 0.0846, 0.6291], ["O", 0.4962, 0.2372, 0.6723], ["O", 0.1399, 0.063, 0.2275], ["O", 0.7906, 0.5349, 0.5838], ["O", 0.9181, 0.5572, 0.2528], ["Si", 0.4968, 0.7788, 0.7121], ["Si", 0.6611, 0.955, 0.6252], ["O", 0.6872, 0.4427, 0.8561], ["La", 0.9634, 0.1649, 0.6596], ["O", 0.5533, 0.4964, 0.7741], ["Si", 0.2275, 0.3645, 0.3041], ["O", 0.9879, 0.8389, 0.7473], ["O", 0.3419, 0.5195, 0.4601], ["Si", 0.3885, 0.15, 0.377], ["O", 0.5542, 0.9164, 0.5821], ["O", 0.8017, 0.6814, 0.2884], ["Si", 0.3963, 0.6388, 0.4988], ["O", 0.6884, 0.7311, 0.5454], ["O", 0.7567, 0.9017, 0.6193], ["La", 0.1777, 0.5224, 0.4129], ["O", 0.3549, 0.7499, 0.7002], ["O", 0.991, 0.683, 0.3388], ["La", 0.4736, 0.3566, 0.842], ["La", 0.9337, 0.4888, 0.725], ["O", 0.8632, 0.9062, 0.8091], ["O", 0.9797, 0.6443, 0.6525], ["O", 0.7516, 0.5993, 0.6787], ["La", 0.2581, 0.6629, 0.7879], ["O", 0.6127, 0.9301, 0.8576], ["Si", 0.7413, 0.13, 0.4644], ["O", 0.0406, 0.4977, 0.8013], ["O", 0.2195, 0.3593, 0.6929], ["O", 0.2772, 0.9971, 0.7584], ["O", 0.8109, 0.4782, 0.389], ["O", 0.1145, 0.2315, 0.3324], ["H", 0.61, 0.6671, 0.2375], ["H", 0.6309, 0.8088, 0.2337], ["H", 0.3511, 0.7744, 0.242], ["H", 0.8741, 0.9476, 0.2259], ["H", 0.3417, 0.6334, 0.8963], ["H", 0.9037, 0.7414, 0.8884], ["H", 0.5804, 0.8522, 0.8761], ["H", 0.2491, 0.0566, 0.8759]]}, "definitions": "The barrier for holes is the channel's valence edge less the insulator's, and that for electrons is the insulator's conduction edge less the channel's. By our own rule, the glass's valence edge passes over one filled level for every 20 anions, which in oxides usually puts it 0.2 to 0.7 eV under the highest, and with nitrogen can put it further. Its conduction edge passes over up to as many empty levels that are spread over fewer than ten atoms.", "run_times": ["r²SCAN and HSE06 on the channel in our DFT code, 2 runs (3 to 12 atoms): 17 to 235 s each on 16 vCPUs (AMD EPYC, Intel Xeon).", "melt, quench and vibrations of the glass with PET-MAD, 6 runs (101 atoms): 1,865 to 2,825 s each on 4 vCPUs (AMD EPYC).", "r²SCAN relaxation of the glass in our DFT code, 6 runs (101 atoms): 283 to 578 s each on 16 vCPUs (AMD EPYC, Intel Xeon).", "levels of the glass in our DFT code, once with HSE06 and twice with dielectric-dependent PBE0, 6 runs (101 atoms): 199 to 437 s each on 16 vCPUs (AMD EPYC, Intel Xeon).", "melt and quench of the film with PET-MAD, 16 runs (156 atoms): 2,426 to 2,718 s each on 4 vCPUs (AMD EPYC).", "relaxation of the sheet on the film with PET-MAD and D3, 16 runs (192 atoms): 566 to 838 s each on 4 vCPUs (AMD EPYC).", "r²SCAN+rVV10 relaxation of the stack in our DFT code, 16 runs (192 atoms): 123 to 572 s each on 16 vCPUs (AMD EPYC, Intel Xeon)."]}